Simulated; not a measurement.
{"molecule": "Fe(CO)3(PF3)", "what": "How tricarbonyl(trifluorophosphine)iron ionises, takes up an electron and breaks into ions, in the gas", "formula": "C3F3FeO3P", "ligands": {"CO": "carbonyl", "PF3": "trifluorophosphine"}, "about": "Each species is calculated as one molecule in vacuum, in its lowest form found. Molecules are chosen to fill series, and some have never been made.", "series": ["The ions of M(CO)3(PF3), in the gas", "The ions of Fe(CO)3L (L neutral), in the gas", "The ions of Fe(CO)ₙ(PF3), in the gas", "Ions by the loss of CO from M(CO)3(PF3), in the gas", "Ions by the loss of CO from Fe(CO)3L (L neutral), in the gas", "Ions by the loss of PF3 from M(CO)3(PF3), in the gas", "Ions by the loss of L from Fe(CO)3L (L neutral), in the gas", "Ions by the loss of PF3 from Fe(CO)ₙ(PF3), in the gas"], "method": {"program": "PySCF 2.15.1, with density fitting. Our own code converges most of its orbitals, by direct minimisation, moves the atoms, and does some of its sums in a faster order.", "structures": "Relaxed in ωB97X-D3(BJ) and def2-TZVP (def2-SVP on C and H past 12 atoms), with core potentials beyond Kr, and with diffuse s and p functions for an anion. Differences of its forces gave the harmonic vibrations. Hirshfeld's charges and spins rest on spherical, spin-restricted Hartree–Fock atoms in their ground configurations, with fractional fillings.", "search": "A neutral's shapes, conformers and spins were searched with the learned potential OrbMol-v2, and then with DFT. Each ion was relaxed in its likely spins, first in def2-SVP, from the neutral's structure, from forms that the potential proposed and, with up to 8 atoms, from stretched and bent ones. It's the lowest form that any start reached, even if its bonds changed. Other isomers weren't searched for, and may lie lower.", "energies": "Differences of single points on those structures, with all electrons and scalar relativity (X2C), in x2c-TZVPPall with diffuse s, p and d functions (on H, x2c-TZVPall with a diffuse s). Each electronic state is the lowest found in ωB97X-D3(BJ), and the other methods start from it. Open shells are unrestricted, and so is a singlet where that was found to lower it. The main method is ωB97M-V, whose VV10 term is added after convergence, and B2GP-PLYP is a double hybrid. Each species has the spin that is lowest in ωB97M-V, unless all three other functionals put another lower. PBE0, and r²SCAN more so, tend to spread a hole or an extra electron too widely, which makes such ions too stable. An anion counts only if it holds its electron, in ωB97M-V and at its own structure, since the energy of one that doesn't depends on the basis.", "shared_terms": "Every method's value includes the same spin–orbit shift, from two-component X2C with Boettger's screening, in a split-valence basis, with 30% exact and 70% non-collinear Slater exchange, whose spin part is scaled where a transition metal's spin would otherwise change. In tests that scaling itself lowered a state by up to 0.14 eV (2% of an ionisation energy), and which states had it isn't recorded. The shift can also miss much of a degenerate level's lowering, which matters most in small radicals of heavy metals. Adiabatic values and thresholds are for 0 K, with the same unscaled zero-point energies. Vertical ones have none. An affinity is positive where the anion lies below the neutral.", "neutrals_whose_search_was_refined_in_PBE0-D3(BJ)_in_dft": ["Fe(CO)3(PF3)", "CO", "Fe(CO)3", "PF3"]}, "checks_against_measurements": ["On 24 measured vertical ionisation energies of transition metals' compounds (d⁰ and d¹⁰ halides and oxides, metallocenes and two carbonyls), ωB97M-V is off by a mean of 0.22 eV (2.3%), which passes the limit of 5% that was set beforehand, as do its trends. It had no case like this one, so this counts as unchecked.", "On 23 measured adiabatic ionisation energies of transition metals' compounds (small oxides, carbonyls, Cp compounds and three monofluorides), ωB97M-V is off by a mean of 0.22 eV (2.9%), which passes the limit of 5% that was set beforehand, as do its trends. It had no case like this one, so this counts as unchecked.", "On 36 measured adiabatic electron affinities of transition metals' compounds (mostly oxides and carbonyls, with only two halides), ωB97M-V is off by a mean of 0.20 eV (9.8%), which passes the limit of 12% that was set beforehand, as do its trends. It had no case like this one, so this counts as unchecked.", "On 14 measured vertical detachment energies (two thirds of them of metal halides' closed-shell anions), ωB97M-V is off by a mean of 0.13 eV (2.7%), but that is too few to judge. It gave no value for 1 more. Its mean signed error is -2.0%, and its largest is 0.22 eV. Its differences between related molecules are 17% off, and 5 of the 5 that are clearly not zero have the right sign. The other methods' mean errors are PBE0-D3(BJ) 11.1% on 14, r²SCAN-D4 15.0% on 14, B2GP-PLYP-D3(BJ) 5.4% on 14, CCSD(T) 1.2% on 14.", "On 16 measured thresholds of dissociative ionisation (of halomethanes, three hydrides and three carbonyls), ωB97M-V is off by a mean of 0.25 eV (2.1%), which passes the limit of 3% that was set beforehand, as do its trends. It had no case like this one, so this counts as unchecked.", "Vertical affinities and the other thresholds have no check of their own."], "check_of_the_search": "120 of these molecules, of up to 25 atoms, were drawn at random and calculated again from other starts, with twice the search. Of 63 main-group ones, 59 kept their ionisation energies and adiabatic affinity within 0.05 eV (about 0.5% of an ionisation energy), and in 1 a value changed by over 0.2 eV or only one search found the ion. Of 57 with a transition metal, 54 kept their ionisation energies and adiabatic affinity within 0.05 eV (about 0.5% of an ionisation energy), and in none a value changed by over 0.2 eV or only one search found the ion.", "check_in_a_second_code": "Psi4 1.11 repeated ωB97M-V's single points for 56 small molecules drawn at random, from its own first guess and with no search for the electronic state. Of 99 adiabatic ionisation energies and affinities, 88 agree within 0.02 eV (about 0.2% of an ionisation energy, or 1% of an affinity), and 9 differ by over 0.1 eV. In 8 of those Psi4's total energies are the higher, as they would be if it stopped in a higher state. The median difference is 0.3 meV. ", "doubts": ["Some of these results are doubtful; see the notes after them."], "ionisation": {"vertical_ionisation_energy": {"eV": {"ωB97M-V": 8.05, "PBE0-D3(BJ)": 8.36, "r²SCAN-D4": 8.55, "B2GP-PLYP-D3(BJ)": 8.76}, "agreement": "They agree on its sign, and span 0.71 eV (9% of ωB97M-V's).", "of_which_eV": {"spin–orbit": 0.0}}, "adiabatic_ionisation_energy": {"eV": {"ωB97M-V": 7.12, "PBE0-D3(BJ)": 7.37, "r²SCAN-D4": 7.73, "B2GP-PLYP-D3(BJ)": 7.84}, "agreement": "They agree on its sign, and span 0.72 eV (10% of ωB97M-V's).", "of_which_eV": {"zero-point": 0.04, "spin–orbit": 0.0}}, "the_ion's_relaxation_from_the_neutral's_structure_in_ωB97M-V_eV": -0.97, "the_orbital_that_is_emptied_in_ωB97M-V": {"percent_on": {"Fe 3d": 53, "C 2p": 16, "O 2p": 8, "C 2s": 6, "Fe 4s": 5, "beyond the free atoms' filled and partly filled shells": 4}, "rms_radius_Å": 1.5, "without_that_electron_it_is_a": "doublet"}}, "attachment": {"vertical_electron_affinity": {"eV": {"ωB97M-V": 1.53, "PBE0-D3(BJ)": 1.64, "r²SCAN-D4": 1.87, "B2GP-PLYP-D3(BJ)": 0.7}, "agreement": "They agree on its sign, and span 1.17 eV (76% of ωB97M-V's).", "of_which_eV": {"spin–orbit": 0.0}}, "adiabatic_electron_affinity": {"eV": {"ωB97M-V": 2.2, "PBE0-D3(BJ)": 2.37, "r²SCAN-D4": 2.72, "B2GP-PLYP-D3(BJ)": 2.32}, "agreement": "They agree on its sign, and span 0.52 eV (24% of ωB97M-V's).", "of_which_eV": {"zero-point": 0.0, "spin–orbit": 0.0}}, "anion's_vertical_detachment_energy": {"eV": {"ωB97M-V": 2.98, "PBE0-D3(BJ)": 3.15, "r²SCAN-D4": 3.37, "B2GP-PLYP-D3(BJ)": 2.91}, "agreement": "They agree on its sign, and span 0.46 eV (15% of ωB97M-V's).", "of_which_eV": {"spin–orbit": 0.0}}, "the_ion's_relaxation_from_the_neutral's_structure_in_ωB97M-V_eV": -0.67, "the_extra_electron's_orbital_in_the_relaxed_anion_in_ωB97M-V": {"percent_on": {"Fe 3d": 52, "C 2p": 22, "O 2p": 15, "beyond the free atoms' filled and partly filled shells": 4}, "rms_radius_Å": 1.6, "without_that_electron_it_is_a": "triplet"}}, "breaking": {"a_threshold_is": "The least energy that an electron has to bring, for two parts at rest in their lowest forms. An ion can appear later than that, since no barrier or rate of breaking is calculated, and attachment happens only at the molecule's resonances, which aren't calculated either. A negative threshold means that the step gives out energy. To break a bond into neutrals or an ion pair, an electron usually has to excite the molecule first, which can take several eV more than the energy given. Only the breaks that are listed were calculated, and another, such as one within a ligand or the loss of H2 or HX, may need less.", "breaks": [{"parts": [{"species": "Fe(CO)2(PF3)", "name": "dicarbonyl(trifluorophosphine)iron", "spins": {"Fe(CO)2(PF3)": "triplet", "Fe(CO)2(PF3)⁺": "quartet", "Fe(CO)2(PF3)⁻": "doublet"}, "in_ωB97M-V_eV": {"adiabatic ionisation energy": 6.64, "adiabatic electron affinity": 1.62}}, {"species": "CO", "name": "carbon monoxide", "spins": {"CO": "singlet", "CO⁺": "doublet"}, "in_ωB97M-V_eV": {"adiabatic ionisation energy": 14.21}, "notes": ["No form of CO⁻ was found that holds its electron and lies less than 1 eV above CO, in ωB97X-D3(BJ) and without zero-point energy."]}], "thresholds": [{"bond dissociation energy at 0 K": "Fe(CO)3(PF3) → Fe(CO)2(PF3) + CO", "eV": {"ωB97M-V": 1.37, "PBE0-D3(BJ)": 1.58, "r²SCAN-D4": 1.82, "B2GP-PLYP-D3(BJ)": 2.65}, "agreement": "They agree on its sign, and span 1.28 eV (93% of ωB97M-V's).", "of_which_eV": {"zero-point": -0.09, "spin–orbit": 0.0}}, {"dissociative ionisation": "e⁻ + Fe(CO)3(PF3) → Fe(CO)2(PF3)⁺ + CO + 2 e⁻", "eV": {"ωB97M-V": 8.01, "PBE0-D3(BJ)": 8.57, "r²SCAN-D4": 9.51, "B2GP-PLYP-D3(BJ)": 9.28}, "agreement": "They agree on its sign, and span 1.50 eV (19% of ωB97M-V's).", "of_which_eV": {"zero-point": -0.12, "spin–orbit": 0.0}, "dissociation_energy_of_Fe(CO)3(PF3)⁺_into_these_in_ωB97M-V_eV": 0.89}, {"dissociative ionisation": "e⁻ + Fe(CO)3(PF3) → Fe(CO)2(PF3) + CO⁺ + 2 e⁻", "eV": {"ωB97M-V": 15.58, "PBE0-D3(BJ)": 15.55, "r²SCAN-D4": 15.66, "B2GP-PLYP-D3(BJ)": 16.68}, "agreement": "They agree on its sign, and span 1.13 eV (7% of ωB97M-V's).", "of_which_eV": {"zero-point": -0.09, "spin–orbit": 0.0}, "dissociation_energy_of_Fe(CO)3(PF3)⁺_into_these_in_ωB97M-V_eV": 8.46}, {"dissociative attachment": "e⁻ + Fe(CO)3(PF3) → Fe(CO)2(PF3)⁻ + CO", "eV": {"ωB97M-V": -0.25, "PBE0-D3(BJ)": -0.19, "r²SCAN-D4": -0.24, "B2GP-PLYP-D3(BJ)": 1.63}, "agreement": "They disagree on its sign, and span 1.88 eV (752% of ωB97M-V's).", "of_which_eV": {"zero-point": -0.12, "spin–orbit": 0.0}, "dissociation_energy_of_Fe(CO)3(PF3)⁻_into_these_in_ωB97M-V_eV": 1.95}, {"ion pair": "e⁻ + Fe(CO)3(PF3) → Fe(CO)2(PF3)⁻ + CO⁺ + e⁻", "eV": {"ωB97M-V": 13.96, "PBE0-D3(BJ)": 13.78, "r²SCAN-D4": 13.6, "B2GP-PLYP-D3(BJ)": 15.66}, "agreement": "They agree on its sign, and span 2.06 eV (15% of ωB97M-V's).", "of_which_eV": {"zero-point": -0.11, "spin–orbit": 0.0}}]}, {"parts": [{"species": "Fe(CO)3", "name": "tricarbonyliron", "spins": {"Fe(CO)3": "triplet", "Fe(CO)3⁺": "quartet", "Fe(CO)3⁻": "doublet"}, "in_ωB97M-V_eV": {"adiabatic ionisation energy": 6.62, "adiabatic electron affinity": 1.36}}, {"species": "PF3", "name": "phosphorus trifluoride", "spins": {"PF3": "singlet", "PF3⁺": "doublet", "PF3⁻": "doublet"}, "in_ωB97M-V_eV": {"adiabatic ionisation energy": 11.4, "adiabatic electron affinity": -0.36}}], "thresholds": [{"bond dissociation energy at 0 K": "Fe(CO)3(PF3) → Fe(CO)3 + PF3", "eV": {"ωB97M-V": 1.29, "PBE0-D3(BJ)": 1.37, "r²SCAN-D4": 1.54, "B2GP-PLYP-D3(BJ)": 1.85}, "agreement": "They agree on its sign, and span 0.56 eV (43% of ωB97M-V's).", "of_which_eV": {"zero-point": -0.08, "spin–orbit": 0.0}}, {"dissociative ionisation": "e⁻ + Fe(CO)3(PF3) → Fe(CO)3⁺ + PF3 + 2 e⁻", "eV": {"ωB97M-V": 7.91, "PBE0-D3(BJ)": 8.42, "r²SCAN-D4": 9.37, "B2GP-PLYP-D3(BJ)": 9.16}, "agreement": "They agree on its sign, and span 1.46 eV (18% of ωB97M-V's).", "of_which_eV": {"zero-point": -0.11, "spin–orbit": 0.0}, "dissociation_energy_of_Fe(CO)3(PF3)⁺_into_these_in_ωB97M-V_eV": 0.8}, {"dissociative ionisation": "e⁻ + Fe(CO)3(PF3) → Fe(CO)3 + PF3⁺ + 2 e⁻", "eV": {"ωB97M-V": 12.69, "PBE0-D3(BJ)": 12.56, "r²SCAN-D4": 12.56, "B2GP-PLYP-D3(BJ)": 13.1}, "agreement": "They agree on its sign, and span 0.54 eV (4% of ωB97M-V's).", "of_which_eV": {"zero-point": -0.05, "spin–orbit": 0.0}, "dissociation_energy_of_Fe(CO)3(PF3)⁺_into_these_in_ωB97M-V_eV": 5.57}, {"dissociative attachment": "e⁻ + Fe(CO)3(PF3) → Fe(CO)3⁻ + PF3", "eV": {"ωB97M-V": -0.06, "PBE0-D3(BJ)": -0.2, "r²SCAN-D4": -0.38, "B2GP-PLYP-D3(BJ)": 0.37}, "agreement": "They disagree on its sign, and span 0.75 eV (1250% of ωB97M-V's).", "of_which_eV": {"zero-point": -0.08, "spin–orbit": 0.0}, "dissociation_energy_of_Fe(CO)3(PF3)⁻_into_these_in_ωB97M-V_eV": 2.14}, {"dissociative attachment": "e⁻ + Fe(CO)3(PF3) → Fe(CO)3 + PF3⁻", "eV": {"ωB97M-V": 1.65, "PBE0-D3(BJ)": 1.58, "r²SCAN-D4": 1.71, "B2GP-PLYP-D3(BJ)": 2.19}, "agreement": "They agree on its sign, and span 0.61 eV (37% of ωB97M-V's).", "of_which_eV": {"zero-point": -0.16, "spin–orbit": 0.0}, "dissociation_energy_of_Fe(CO)3(PF3)⁻_into_these_in_ωB97M-V_eV": 3.86}, {"ion pair": "e⁻ + Fe(CO)3(PF3) → Fe(CO)3⁺ + PF3⁻ + e⁻", "eV": {"ωB97M-V": 8.28, "PBE0-D3(BJ)": 8.63, "r²SCAN-D4": 9.54, "B2GP-PLYP-D3(BJ)": 9.5}, "agreement": "They agree on its sign, and span 1.26 eV (15% of ωB97M-V's).", "of_which_eV": {"zero-point": -0.19, "spin–orbit": 0.0}}]}], "notes": ["In ωB97M-V the lowest dissociative ionisation here is e⁻ + Fe(CO)3(PF3) → Fe(CO)3⁺ + PF3 + 2 e⁻, at 7.91 eV. It's the lowest in the other methods too.", "In ωB97M-V the lowest dissociative attachment here is e⁻ + Fe(CO)3(PF3) → Fe(CO)2(PF3)⁻ + CO, at -0.25 eV. Another is lower in PBE0-D3(BJ), r²SCAN-D4 and B2GP-PLYP-D3(BJ)."]}, "structures": [{"species": "Fe(CO)3(PF3)", "spin": "triplet", "⟨S²⟩_in_ωB97M-V": 2.03, "spins_relaxed": ["singlet", "triplet"], "electronic_energies_of_other_low_spins_over_this_one_eV": {"singlet": {"ωB97M-V": 0.38, "PBE0-D3(BJ)": 0.36, "r²SCAN-D4": 0.34, "B2GP-PLYP-D3(BJ)": -0.17, "note": "This is a mixture of spins (⟨S²⟩ is 1.00 in ωB97M-V), so the pure singlet's gap may differ much. It's probably about twice as large."}}, "in_ωB97X-D3(BJ)": {"parts": [{"part": "Fe", "count": 1, "Hirshfeld_charge_e": -0.04, "Hirshfeld_spin": 1.68}, {"part": "CO", "count": 2, "distances_Å": {"Fe–C": 1.865}, "Hirshfeld_charge_e": 0.01, "Hirshfeld_spin": 0.14}, {"part": "CO", "count": 1, "distances_Å": {"Fe–C": 1.836}, "Hirshfeld_charge_e": -0.03, "Hirshfeld_spin": 0.01}, {"part": "PF3", "count": 1, "distances_Å": {"Fe–P": 2.122}, "Hirshfeld_charge_e": 0.04, "Hirshfeld_spin": 0.03}], "angles_degrees": {"C–Fe–C": [100, 101, 151], "C–Fe–P": [96, 98, 99]}, "zero_point_energy_eV": 0.955, "atoms_Å": "Fe 0.000 0.000 0.000; C -1.227 0.763 1.180; O -2.001 1.158 1.910; C 0.740 -1.282 1.086; O 1.193 -2.082 1.758; C 1.323 0.146 -1.307; O 2.119 0.161 -2.115; F -0.706 -2.573 -1.755; P -1.306 -1.321 -1.024; F -2.431 -2.068 -0.226; F -2.202 -0.804 -2.206"}}, {"species": "Fe(CO)3(PF3)⁺", "spin": "doublet", "⟨S²⟩_in_ωB97M-V": 0.76, "spins_relaxed": ["doublet", "quartet"], "electronic_energies_of_other_low_spins_over_this_one_eV": {"quartet": {"ωB97M-V": -0.05, "PBE0-D3(BJ)": 0.12, "r²SCAN-D4": 0.52, "B2GP-PLYP-D3(BJ)": 0.33}}, "starts_relaxed": {"by the learned potential": 40, "by DFT": 6}, "in_ωB97X-D3(BJ)": {"parts": [{"part": "Fe", "count": 1, "Hirshfeld_charge_e": 0.13, "Hirshfeld_spin": 1.07}, {"part": "CO", "count": 3, "distances_Å": {"Fe–C": 1.887}, "Hirshfeld_charge_e": 0.17, "Hirshfeld_spin": -0.02}, {"part": "PF3", "count": 1, "distances_Å": {"Fe–P": 2.219}, "Hirshfeld_charge_e": 0.34, "Hirshfeld_spin": -0.01}], "angles_degrees": {"C–Fe–C": [90, 179], "C–Fe–P": [90, 179]}, "zero_point_energy_eV": 0.991, "atoms_Å": "Fe 0.000 0.000 0.000; C -0.336 -1.853 0.128; O -0.536 -2.954 0.206; C 0.318 1.856 -0.129; O 0.506 2.960 -0.205; C 1.710 -0.248 0.777; O 2.723 -0.394 1.236; F -3.083 -0.744 -0.643; P -1.986 0.293 -0.944; F -1.967 0.290 -2.483; F -2.722 1.609 -0.641"}}, {"species": "Fe(CO)3(PF3)⁻", "spin": "doublet", "⟨S²⟩_in_ωB97M-V": 0.78, "spins_relaxed": ["doublet", "quartet"], "starts_relaxed": {"by the learned potential": 24, "by DFT": 4}, "in_ωB97X-D3(BJ)": {"parts": [{"part": "Fe", "count": 1, "Hirshfeld_charge_e": -0.21, "Hirshfeld_spin": 0.87}, {"part": "CO", "count": 3, "distances_Å": {"Fe–C": 1.781}, "Hirshfeld_charge_e": -0.21, "Hirshfeld_spin": 0.04}, {"part": "PF3", "count": 1, "distances_Å": {"Fe–P": 2.042}, "Hirshfeld_charge_e": -0.17, "Hirshfeld_spin": 0.0}], "angles_degrees": {"C–Fe–C": [118], "C–Fe–P": [98]}, "zero_point_energy_eV": 0.957, "atoms_Å": "Fe 0.000 0.000 0.000; C -1.162 0.993 0.914; O -1.954 1.614 1.484; C 0.773 -1.369 0.837; O 1.245 -2.289 1.356; C 0.888 0.771 -1.337; O 1.434 1.249 -2.238; F -1.474 -2.650 -1.010; P -1.342 -1.059 -1.116; F -2.919 -0.805 -1.022; F -1.317 -1.050 -2.716"}}], "notes_on_the_results": {"doubts": ["ωB97M-V lies 0.56 eV outside the other functionals' range for e⁻ + Fe(CO)3(PF3) → Fe(CO)2(PF3)⁺ + CO + 2 e⁻ (and over 0.3 eV for the vertical ionisation energy and 2 more thresholds), so the main value is unsure. In smaller compounds of transition metals where it did so, CCSD(T) usually lay towards the others.", "The double hybrid lies 1.83 eV outside the other functionals' range for e⁻ + Fe(CO)3(PF3) → Fe(CO)2(PF3)⁻ + CO (and over 0.6 eV for the vertical electron affinity and 3 more thresholds). Either side may be wrong, as where one determinant describes a species badly.", "The methods disagree on the spin of Fe(CO)3(PF3): the singlet is lower in B2GP-PLYP-D3(BJ), by up to 0.17 eV. The relaxed Fe(CO)3(PF3) is taken as the triplet in every method.", "In the reference determinant of B2GP-PLYP-D3(BJ), Fe(CO)3(PF3) is a mixture of spins (⟨S²⟩ is 2.34, against 2.00 for a pure triplet), which makes B2GP-PLYP-D3(BJ) less sure.", "The methods disagree on the spin of Fe(CO)3(PF3)⁺: the quartet is lower in ωB97M-V, by up to 0.05 eV. The relaxed Fe(CO)3(PF3)⁺ is taken as the doublet in every method.", "In the reference determinant of B2GP-PLYP-D3(BJ), Fe(CO)3(PF3)⁻ is a mixture of spins (⟨S²⟩ is 1.55, against 0.75 for a pure doublet), which makes B2GP-PLYP-D3(BJ) less sure.", "The methods disagree on the spin of Fe(CO)2(PF3): the singlet is lower in B2GP-PLYP-D3(BJ), by up to 0.35 eV. The relaxed Fe(CO)2(PF3) is taken as the triplet in every method.", "In the reference determinant of B2GP-PLYP-D3(BJ), Fe(CO)2(PF3) is a mixture of spins (⟨S²⟩ is 2.85, against 2.00 for a pure triplet), which makes B2GP-PLYP-D3(BJ) less sure.", "The methods disagree on the spin of Fe(CO)2(PF3)⁻: the quartet is lower in B2GP-PLYP-D3(BJ), by up to 0.79 eV. The relaxed Fe(CO)2(PF3)⁻ is taken as the doublet in every method.", "In the reference determinant of B2GP-PLYP-D3(BJ), Fe(CO)2(PF3)⁻ is a mixture of spins (⟨S²⟩ is 2.54, against 0.75 for a pure doublet), which makes B2GP-PLYP-D3(BJ) less sure.", "In B2GP-PLYP-D3(BJ), Fe(CO)2(PF3)⁻ slid away from the electronic state that it started in.", "In the reference determinant of B2GP-PLYP-D3(BJ), Fe(CO)3 is a mixture of spins (⟨S²⟩ is 2.40, against 2.00 for a pure triplet), which makes B2GP-PLYP-D3(BJ) less sure.", "The methods disagree on the spin of Fe(CO)3⁻: the quartet is lower in B2GP-PLYP-D3(BJ), by up to 0.21 eV. The relaxed Fe(CO)3⁻ is taken as the doublet in every method.", "In the reference determinant of B2GP-PLYP-D3(BJ), Fe(CO)3⁻ is a mixture of spins (⟨S²⟩ is 1.69, against 0.75 for a pure doublet), which makes B2GP-PLYP-D3(BJ) less sure.", "In the reference determinant of B2GP-PLYP-D3(BJ), Fe(CO)3(PF3)⁻ at the neutral's structure is a mixture of spins (⟨S²⟩ is 2.13, against 0.75 for a pure doublet), which makes B2GP-PLYP-D3(BJ) less sure.", "In the reference determinant of B2GP-PLYP-D3(BJ), Fe(CO)3(PF3) at the anion's structure is a mixture of spins (⟨S²⟩ is 2.21, against 2.00 for a pure triplet), which makes B2GP-PLYP-D3(BJ) less sure."]}, "run_times": ["ωB97X-D3(BJ) relaxations of a neutral species, with its vibrations, and its single points in four functionals and with spin–orbit coupling, and its ions at that structure, its Hartree–Fock orbitals and its dipole in small fields, in PySCF, 3 runs (7 to 11 atoms): 1,096 to 3,921 s each on 8 vCPUs (AMD EPYC).", "search over the ions' shapes, conformers and spins, with the learned potential OrbMol-v2, 4 runs (4 to 11 atoms): 19 to 60 s each on 4 vCPUs (AMD EPYC).", "ωB97X-D3(BJ) relaxations of a cation, with its vibrations, and its single points in four functionals and with spin–orbit coupling, in PySCF, 3 runs (7 to 11 atoms): 1,305 to 3,365 s each on 8 vCPUs (AMD EPYC).", "ωB97X-D3(BJ) relaxations of an anion, with its vibrations, and its single points in four functionals and with spin–orbit coupling, in PySCF, 3 runs (7 to 11 atoms): 3,032 to 3,935 s each on 8 vCPUs (AMD EPYC).", "search over shapes, conformers and spins, with the learned potential OrbMol-v2 (9 atoms): 28 s on 4 vCPUs (AMD EPYC).", "ωB97X-D3(BJ) relaxations of a neutral species, with its vibrations, and its single points in four functionals and with spin–orbit coupling, and its ions at that structure, its Hartree–Fock orbitals and its dipole in small fields, in PySCF, 2 runs (2 to 4 atoms): 21 to 63 s each on 4 vCPUs (AMD EPYC).", "ωB97X-D3(BJ) relaxations of a cation, with its vibrations, and its single points in four functionals and with spin–orbit coupling, in PySCF, 2 runs (2 to 4 atoms): 26 to 135 s each on 4 vCPUs (AMD EPYC).", "ωB97X-D3(BJ) relaxations of an anion, in PySCF (2 atoms): 14 s on 4 vCPUs (AMD EPYC).", "ωB97X-D3(BJ) relaxations of an anion, with its vibrations, and its single points in four functionals and with spin–orbit coupling, in PySCF (4 atoms): 226 s on 4 vCPUs (AMD EPYC)."]}